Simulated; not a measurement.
{"formula": "InAs", "crystal": "InAs", "space_group": "F-43m", "property": "how much a point defect lowers the lattice thermal conductivity", "of": {"defect": "Be on In's site", "site": "4a (0, 0, 0)", "charge": -1, "unpaired_electrons": 0, "guest's_distance_from_that_site_in_r²SCAN_Å": 0.0, "masses_amu": {"Be": 9.0, "In": 114.8}, "1e20_per_cm3_as_percent_of_the_atoms": 0.29}, "series": ["Defects on In's site in InAs, at a charge of −1, as scatterers of heat", "Be on In's site in InAs, at each charge, as a scatterer of heat", "Be on In's site in different crystals, at a charge of −1, as a scatterer of heat"], "method": {"programs": "VASP 6.6.1 for the forces, phono3py 4.13 for three-phonon scattering and the Boltzmann equation, FourPhonon 1.3 for four-phonon scattering, and our own scripts for the sum over the three lowest branches, isotope scattering (by Tamura's formula), relaxations, force constants and T-matrix", "steps": ["The defect's spin and starting structure were taken from a separate search of ours in VASP, among several structures. By that search's energies in r²SCAN+rVV10, set against HSE06's band edges, this is its stable charge for Fermi levels from 0.02 to 0.43 eV above the valence-band top, in a gap of 0.43 eV.", "It was relaxed in r²SCAN in supercells of 64 and 216 sites, and from r²SCAN's structure in HSE06 and in PBEsol in 64, each at that method's own lattice constants, in a uniform background charge. Since one k-point can distort a defect in the small supercell, r²SCAN relaxed it there with 4 symmetric ones, and the force that one alone then leaves was taken out of the other two methods' relaxations. Its distances and stretching constants are given for the large supercell in r²SCAN, and for the small one in the other two.", "In each of those, force constants were calculated for the guest and its first neighbours, and for any far-moved or spin-bearing atoms and their neighbours, by moves of ±0.02 Å, with symmetry used for equivalent atoms. In r²SCAN's small supercell that was done for the nearest 17 atoms, out to about the second neighbours, and every method takes the outer ones' part from there. HSE06 and PBEsol take the change from the small supercell to the large one from r²SCAN. Further out, to about 12 Å, the change in the force constants comes from the defect's strain and the pure crystal's third-order constants.", "Each phonon's rate of scattering is the T-matrix's, which holds to all orders for one defect in an endless crystal (after Mingo and others, 2010). It's averaged over the defect's orientations, multiplied by the concentration, and added to the phonon's other rates. A rate that is given for a frequency is a weighted mean over the phonons within about 12% of it, each scaled to it as the fourth power (or within about 20% and as the square, for the pure crystal's). So near a sharp resonance it can be far from the rate at that very frequency. Mass and bonds interfere, so their separate parts don't add up to the whole. A resonance here is a frequency at which one scattering channel's phase shift rises through an odd multiple of π/2, where that channel scatters as strongly as it can. It may be sharp or very broad, and is counted only if the shift goes on by at least 0.1π before it falls back. The shifts are found with the crystal's spectrum smoothed over about 0.2% of its highest frequency, so a resonance that needs a sharper feature of that spectrum, such as a flat band's edge, isn't counted. In 200 tests on coarser grids of frequencies and wavevectors, 96% gave the same result within 3%. In the others the lowest resonance moved by up to 60%, or was found on only one grid.", "The pure crystal was relaxed in each method, at 0 K and with no thermal expansion. HSE06's was relaxed in r²SCAN with the hybrid's change in the forces and stress added, as found in a supercell of 64 atoms.", "Its harmonic force constants come from moving each atom by ±0.02 Å, in r²SCAN in a supercell of 216 atoms. HSE06's and PBEsol's are those, plus the method's own difference from r²SCAN in 64 atoms. Each supercell has one k-point, away from Γ, and a cutoff of 420 eV. The host's In has its d shell in the PAW core. The dipoles' long-range part has VASP's Born charges in PBEsol, and the electronic permittivity in HSE06 from our DFT code. It's multiplied by 1.01 in HSE06 and 0.86 in PBEsol, as fitted to their distant force constants.", "Its third- and fourth-order constants were fitted to the forces in small, randomly shaken supercells, in r²SCAN and in PBEsol. HSE06 has no fit of its own. It takes r²SCAN's, with the third order multiplied by 1.03, the ratio of the two methods' cubic forces in one shaken supercell.", "The conductivity is the lattice's alone, with three-phonon, four-phonon and natural isotope scattering, and is a mean over directions unless one is named. Relaxation times were summed over a mesh of 29,791 wavevectors, except in the three lowest branches, which our own script summed over 6,000 distinct ones that crowd towards Γ. There the three- and four-phonon rates are interpolated, with the three-phonon ones near Γ calculated on meshes two and four times as fine. For longer waves than were calculated, both are taken to fall as the square of the frequency. What the full solution of the Boltzmann equation adds to the relaxation times' result was taken from a mesh of 9,261 wavevectors, and the tunnelling between branches was added."], "known_error": "This method missed our pass mark against measurements at 300 K. For 11 impurities that give few free carriers, r²SCAN's added thermal resistivity is typically off by a factor of 1.6, either way, where the mark was 1.5. The worst three are off by 2.5 to 3, and the conductivity itself typically by 22%. Of 21 pairs of their samples that differ clearly, 15 are in the right order. A twelfth impurity gave no result. It's much worse for dopants that give free carriers. For five in Si, 3C-SiC and GaN, the measured added resistivity is typically four times r²SCAN's, and can be far more, probably because the carriers' own scattering is left out. So these values aren't those of a crystal with that many free carriers. The change in the force constants is cut off beyond the nearest atoms, in every method alike. Against r²SCAN's own forces for a frozen sound wave, on ten dopants, that put the bonds' part of the scattering off by about 10% in the middle of the acoustic band, and by a typical factor of 1.5 (2.7 at worst) at the lowest frequencies tested, either way. Against published calculations of 12 defects, r²SCAN's added resistivity is within 40% for nine. For three shallow dopants it's about two to four times smaller than theirs, which we haven't explained."}, "results": {"r²SCAN": {"mean_conductivity_at_300_K_without_free_carriers_W_per_m_K": {"pure": 25.3, "1e17 per cm³": 25.3, "1e18 per cm³": 25.2, "1e19 per cm³": 24.0, "1e20 per cm³": 17.8, "1e21 per cm³": 8.54}, "defects_per_cm3_that_lower_it_by": {"a tenth": 2.1e+19, "half": 3.3e+20}, "with_1e20_defects_per_cm3": {"fall_at_300_K_percent": 30, "added_thermal_resistivity_at_300_K_m_K_per_kW": 17, "conductivity_at_300_K_with_part_of_the_scattering_W_per_m_K": {"the change of mass alone": 19.8, "the change of the bonds alone": 20.7}, "other_conductivities_W_per_m_K": {"at 200 K": {"pure": 42.9, "with_defects": 25.9}, "at 400 K": {"pure": 17.5, "with_defects": 13.5}, "at 600 K": {"pure": 10.3, "with_defects": 8.75}, "with boundaries that limit free paths to 20 nm, at 300 K": {"pure": 3.37, "with_defects": 2.73}, "with boundaries that limit free paths to 100 nm, at 300 K": {"pure": 7.73, "with_defects": 5.59}, "with boundaries that limit free paths to 1000 nm, at 300 K": {"pure": 16.4, "with_defects": 11.1}}, "below_which_half_of_the_heat_is_carried_by_relaxation_times_at_300_K": {"frequency_THz": {"pure": 1.1}, "free_path_nm": {"pure": 420}}, "mean_scattering_rates_of_phonons_at_300_K_per_ns": {"0.5 THz": {"by_the_defects": 0.081, "by_their_mass_alone": 0.05, "by_their_bonds_alone": 0.029, "in_the_pure_crystal": 2.8}, "1 THz": {"by_the_defects": 2.1, "by_their_mass_alone": 0.99, "by_their_bonds_alone": 1.0, "in_the_pure_crystal": 5.0}, "1.5 THz": {"by_the_defects": 23, "by_their_mass_alone": 8.8, "by_their_bonds_alone": 19, "in_the_pure_crystal": 29}, "2 THz": {"by_the_defects": 68, "by_their_mass_alone": 47, "by_their_bonds_alone": 45, "in_the_pure_crystal": 100}}}, "lowest_resonance": {"frequency_THz": 2.6}, "the_guest's_neighbours": [{"to": "4 As", "distance_Å": 2.34, "stretching_constant_eV_per_Å2": 2.9}], "In's_neighbours_in_the_pure_crystal": [{"to": "4 As", "distance_Å": 2.65, "stretching_constant_eV_per_Å2": 5.2}], "principal_stiffnesses_against_moving_that_atom_alone_eV_per_Å2": {"Be": [5.3, 5.3, 5.3], "In in the pure crystal": [8.2, 8.2, 8.2]}}, "HSE06": {"mean_conductivity_at_300_K_without_free_carriers_W_per_m_K": {"pure": 28.4, "1e17 per cm³": 28.4, "1e18 per cm³": 28.3, "1e19 per cm³": 27.0, "1e20 per cm³": 20.1, "1e21 per cm³": 9.53}, "defects_per_cm3_that_lower_it_by": {"a tenth": 2.2e+19, "half": 3.3e+20}, "with_1e20_defects_per_cm3": {"fall_at_300_K_percent": 29, "added_thermal_resistivity_at_300_K_m_K_per_kW": 14, "conductivity_at_300_K_with_part_of_the_scattering_W_per_m_K": {"the change of mass alone": 22.2, "the change of the bonds alone": 23.7}, "other_conductivities_W_per_m_K": {"at 200 K": {"pure": 47.7, "with_defects": 29.2}, "at 400 K": {"pure": 19.9, "with_defects": 15.3}, "at 600 K": {"pure": 11.9, "with_defects": 10.0}, "with boundaries that limit free paths to 20 nm, at 300 K": {"pure": 3.5, "with_defects": 2.85}, "with boundaries that limit free paths to 100 nm, at 300 K": {"pure": 8.21, "with_defects": 5.98}, "with boundaries that limit free paths to 1000 nm, at 300 K": {"pure": 18.0, "with_defects": 12.3}}, "below_which_half_of_the_heat_is_carried_by_relaxation_times_at_300_K": {"frequency_THz": {"pure": 1.1}, "free_path_nm": {"pure": 470}}, "mean_scattering_rates_of_phonons_at_300_K_per_ns": {"0.5 THz": {"by_the_defects": 0.067, "by_their_mass_alone": 0.045, "by_their_bonds_alone": 0.021, "in_the_pure_crystal": 2.5}, "1 THz": {"by_the_defects": 1.6, "by_their_mass_alone": 0.84, "by_their_bonds_alone": 0.67, "in_the_pure_crystal": 4.1}, "1.5 THz": {"by_the_defects": 17, "by_their_mass_alone": 7.1, "by_their_bonds_alone": 11, "in_the_pure_crystal": 23}, "2 THz": {"by_the_defects": 64, "by_their_mass_alone": 44, "by_their_bonds_alone": 50, "in_the_pure_crystal": 88}}}, "lowest_resonance": {"frequency_THz": 2.7}, "the_guest's_neighbours": [{"to": "4 As", "distance_Å": 2.35, "stretching_constant_eV_per_Å2": 2.8}], "In's_neighbours_in_the_pure_crystal": [{"to": "4 As", "distance_Å": 2.65, "stretching_constant_eV_per_Å2": 5.3}], "principal_stiffnesses_against_moving_that_atom_alone_eV_per_Å2": {"Be": [5.6, 5.6, 5.6], "In in the pure crystal": [8.4, 8.4, 8.4]}}, "PBEsol": {"mean_conductivity_at_300_K_without_free_carriers_W_per_m_K": {"pure": 21.6, "1e17 per cm³": 21.5, "1e18 per cm³": 21.4, "1e19 per cm³": 20.4, "1e20 per cm³": 15.3, "1e21 per cm³": 7.5}, "defects_per_cm3_that_lower_it_by": {"a tenth": 2.1e+19, "half": 3.5e+20}, "with_1e20_defects_per_cm3": {"fall_at_300_K_percent": 29, "added_thermal_resistivity_at_300_K_m_K_per_kW": 19, "conductivity_at_300_K_with_part_of_the_scattering_W_per_m_K": {"the change of mass alone": 17.0, "the change of the bonds alone": 17.5}, "other_conductivities_W_per_m_K": {"at 200 K": {"pure": 37.1, "with_defects": 22.6}, "at 400 K": {"pure": 14.6, "with_defects": 11.3}, "at 600 K": {"pure": 8.51, "with_defects": 7.27}, "with boundaries that limit free paths to 20 nm, at 300 K": {"pure": 3.21, "with_defects": 2.58}, "with boundaries that limit free paths to 100 nm, at 300 K": {"pure": 7.06, "with_defects": 5.08}, "with boundaries that limit free paths to 1000 nm, at 300 K": {"pure": 14.2, "with_defects": 9.62}}, "below_which_half_of_the_heat_is_carried_by_relaxation_times_at_300_K": {"frequency_THz": {"pure": 1.0}, "free_path_nm": {"pure": 360}}, "mean_scattering_rates_of_phonons_at_300_K_per_ns": {"0.5 THz": {"by_the_defects": 0.11, "by_their_mass_alone": 0.06, "by_their_bonds_alone": 0.043, "in_the_pure_crystal": 3.2}, "1 THz": {"by_the_defects": 3.2, "by_their_mass_alone": 1.3, "by_their_bonds_alone": 1.7, "in_the_pure_crystal": 7.5}, "1.5 THz": {"by_the_defects": 41, "by_their_mass_alone": 15, "by_their_bonds_alone": 38, "in_the_pure_crystal": 40}, "2 THz": {"by_the_defects": 57, "by_their_mass_alone": 41, "by_their_bonds_alone": 37, "in_the_pure_crystal": 110}}}, "lowest_resonance": {"frequency_THz": 2.4}, "the_guest's_neighbours": [{"to": "4 As", "distance_Å": 2.33, "stretching_constant_eV_per_Å2": 3.1}], "In's_neighbours_in_the_pure_crystal": [{"to": "4 As", "distance_Å": 2.65, "stretching_constant_eV_per_Å2": 5.2}], "principal_stiffnesses_against_moving_that_atom_alone_eV_per_Å2": {"Be": [5.7, 5.7, 5.7], "In in the pure crystal": [7.9, 7.9, 7.9]}}}, "agreement": "At 300 K, 1e20 of these defects per cm³ lower the mean conductivity by 30% in r²SCAN, 29% in HSE06 and 29% in PBEsol. So the methods roughly agree on the added resistivity, whose largest value is 1.30 times the smallest. Beside that of the In that it replaces, the guest's mean stiffness is 35% lower in r²SCAN, 34% lower in HSE06 and 28% lower in PBEsol. In every method the changes of mass and of the bonds scatter about equally. The lowest resonance is at 2.6 THz in r²SCAN, 2.7 THz in HSE06 and 2.4 THz in PBEsol.", "structure": {"host": {"cell_in_Å": {"r²SCAN": {"a": 6.131}, "HSE06": {"a": 6.109}, "PBEsol": {"a": 6.123}}, "sites_in_r²SCAN": [["In", "4a", 0.0, 0.0, 0.0], ["As", "4c", 0.25, 0.25, 0.25]], "starting_structure": "a measured one from the Crystallography Open Database"}, "the_guest's_place_in_r²SCAN_as_fractions_of_the_cell": [0.0, 0.0, 0.0], "nearby_atoms_in_r²SCAN_in_Å_from_the_guest_with_x_along_a_and_y_in_the_plane_of_a_and_b": [["Be", 0.0, 0.0, 0.0], ["As", 1.35, 1.35, 1.35], ["As", -1.35, -1.35, 1.35], ["As", -1.35, 1.35, -1.35], ["As", 1.35, -1.35, -1.35], ["In", 2.98, 2.98, 0.03], ["In", -2.98, -2.98, 0.03], ["In", -2.98, 0.03, -2.98], ["In", -0.03, 2.98, -2.98], ["In", 2.98, 0.03, 2.98], ["In", -0.03, -2.98, 2.98], ["In", 2.98, -2.98, -0.03], ["In", 0.03, -2.98, -2.98], ["In", 2.98, -0.03, -2.98], ["In", -2.98, 2.98, -0.03], ["In", -2.98, -0.03, 2.98], ["In", 0.03, 2.98, 2.98]]}, "notes": {"on all the methods": ["These values are for this defect alone, spread at random, with no clusters or precipitates. The higher concentrations may be far more than the crystal can dissolve.", "A charged defect comes with free carriers or with other defects that balance its charge, and their own scattering is left out, as is any heat that carriers conduct. For a shallow dopant, the free carriers can scatter more than the dopant does.", "The charge's pull on the ions is included only within the supercell. In 16 tests in r²SCAN, carrying it on to 11 Å by Coulomb's law typically raised the added resistivity by about 10% (from −4 to +21%), so it's probably a little low here, unless other charges screen that pull. The rates at the lowest frequencies typically rose by half, and at most nearly threefold, while some others fell. In 56 more tests it moved the lowest resonance by over 10% in about a tenth, and at most by a factor of two.", "Spin–orbit coupling is left out.", "In r²SCAN, the added resistivity at 1e20 per cm³ changes by 1.7% without the finest mesh of wavevectors, by relaxation times, and by 3.5% if the second neighbours' own force constants come from the strain alone.", "The pure crystal's band gap closes, or nearly so, at Γ in r²SCAN and PBEsol. The supercells' k-points avoid Γ, and have a gap.", "The pure crystal's own force constants and scattering rates were calculated once beforehand, in 125 core-hours, which the runs below leave out.", "VASP prints its BRMIX warning once in a charged cell's first, rough run, since that starts from neutral atoms' density. That one is harmless."], "on r²SCAN": ["Left free, it lost some of the symmetry of r²SCAN's structure in the small supercell, but gained under 1 meV by that. The single k-point lacks that symmetry too and is the likely cause, so it was relaxed again with the symmetry held, and that is the structure used."]}, "run_times": ["r²SCAN relaxation in VASP, 3 runs (64 to 216 atoms): 606 to 1,379 s each on 32 vCPUs (AMD EPYC, Intel Xeon).", "r²SCAN relaxation in VASP (64 atoms): 55 s on 16 vCPUs (AMD EPYC).", "r²SCAN force constants in VASP (64 atoms): 982 s on 16 vCPUs (AMD EPYC).", "the change in the force constants, and the supercell's stability, 4 runs: 1 to 2 s each on 4 vCPUs (AMD EPYC, Intel Xeon).", "r²SCAN force constants in VASP, 2 runs (216 atoms): 1,261 to 1,493 s each on 32 vCPUs (AMD EPYC).", "the T-matrix, and the Boltzmann equation in phono3py, 3 runs: 258 to 506 s each on 16 vCPUs (AMD EPYC).", "the scattering's phase shifts, for any resonances, 3 runs: 101 to 115 s each on 16 vCPUs (AMD EPYC, Intel Xeon).", "HSE06 relaxation in VASP (64 atoms): 311 s on 16 vCPUs (Intel Xeon).", "HSE06 force constants in VASP (64 atoms): 1,407 s on 16 vCPUs (AMD EPYC).", "PBEsol relaxation in VASP, 2 runs (64 atoms): 235 to 377 s each on 16 vCPUs (Intel Xeon).", "PBEsol force constants in VASP (64 atoms): 292 s on 16 vCPUs (AMD EPYC)."]}